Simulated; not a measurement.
{"formula": "K3TaTe2S2", "space_group": "Fmm2", "property": "spin–orbit splittings at the band edges", "method": {"name": "r²SCAN with spin–orbit coupling", "program": "dft", "known_error": "In our tests on 11 semiconductors with no atom heavier than tellurium, r²SCAN's split-off energies were typically 5% under the measured ones (in Carrier and Wei, arXiv:cond-mat/0403409), while its gaps are usually too narrow, and its spin splittings have had only one test against measurement (Sakano et al., arXiv:1205.3005)."}, "notes": ["The bands, and so the gap, were made self-consistent with spin–orbit coupling, with no atom moved.", "Coordinates of k are in the reciprocal axes of the conventional cell.", "The remaining notes are on the crystal's structure and ground state.", "The gap in r²SCAN+rVV10 is typically 20 to 30% too narrow, by our tests."], "structure": {"cell": {"a": 10.708, "b": 11.998, "c": 8.454}, "sites": [["K", "4a", 0, 0, 0], ["K", "8b", 0.25, 0.25, 0.106], ["Ta", "4a", 0, 0, 0.5279], ["Te", "8c", 0, 0.1836, 0.3528], ["S", "8d", 0.1706, 0, 0.6824]], "relaxed_in": "r²SCAN+rVV10", "starting_structure": "a calculated one from the Open Quantum Materials Database"}, "values": {"r²SCAN_gap_without_the_coupling_eV": 1.93, "r²SCAN_gap_with_the_coupling_eV": 1.86, "valence_top_at": "near k = (0.08, 0, 1)", "conduction_bottom_at": "near k = (0, 0.01, 0.99)", "valence_spin_splitting_meV": 6, "valence_spin_splitting_coefficient_α_eV_Å": 0.06, "conduction_spin_splitting_meV": 3, "conduction_spin_splitting_coefficient_α_eV_Å": 0.23}, "ground_state": {"method": "r²SCAN+rVV10", "program": "dft", "energy_above_hull_meV_per_atom": 31, "magnetic_order": "none"}, "notes_on_the_results": {"notes": ["Without the coupling, neither edge is a threefold level that lies clear of the other bands, so no split-off energy is given.", "Spins at the valence edge: the band's two branches lie 5.8 meV apart. The edge lies 0.049 Å⁻¹ from the zone-boundary point k = (0, 0, 1), where time reversal makes them meet, and under 1 meV higher than the band there. Near that point they part by 2αk, with a linear coefficient α of 0.06 eV Å along [1 0 0], under 0.05 along [0 1 0], and next to nothing at right angles to both. The spins keep mostly to one axis, along [0 1 0]. Their component along it makes up 92% of their squared length, with each direction of k weighted by its splitting squared. Rashba's pattern makes up 78% of the spins' squared length, with the same weights.", "Spins at the conduction edge: the band's two branches lie 3.3 meV apart. The edge lies 0.013 Å⁻¹ from the zone-boundary point k = (0, 0, 1), where time reversal makes them meet, and 1.2 meV lower than the band there. Near that point they part by 2αk, with a linear coefficient α of 0.23 eV Å along [0 1 0] and next to nothing across it. The edge's offset is partly in a direction with less splitting, and parts the levels only as 0.007 Å⁻¹ would at the largest α. The spins keep mostly to one axis, along [1 0 0]. Their component along it makes up 99% of their squared length, with each direction of k weighted by its splitting squared. Rashba's pattern makes up 57% of the spins' squared length, with the same weights."]}, "run_times": {"this_property": ["r²SCAN single point, 2 runs (8 atoms): 5 s (45 k-points) and 20 s (192 k-points) on 4 vCPUs.", "r²SCAN single point with band energies, 2 runs (8 atoms, 45 k-points): 6 s (bands at 4 k-points) and 19 s (bands at 50 k-points) on 4 vCPUs.", "r²SCAN+SOC single point with band energies (8 atoms, 45 k-points, with a search for the band edges over many further k-points): 31 s on 16 vCPUs (Intel Xeon).", "Together these used 12 vCPU-minutes."]}}